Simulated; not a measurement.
{"formula": "RbDyMo2O8", "space_group": "P-3m1", "property": "effective masses", "method": {"name": "r²SCAN without spin–orbit coupling or phonons, as the bare bands' conductivity masses, averaged over each edge's carriers at 300 K", "program": "Our DFT code and BoltzTraP2 26.3.1"}, "notes": ["A carrier's mass is the harmonic mean over directions.", "The distance to the next band is the least at one k-point, among the states within 0.1 eV of the edge.", "Real 4f levels, which are left out, can lie within the gap, and then take the place of a band edge.", "The remaining notes are on the crystal's structure and ground state.", "Dy is calculated as trivalent, with its 4f electrons held in the core, so their moment and levels are left out. Its PAW file is pslibrary's, regenerated with an added f projector that was set by agreement with VASP.", "The gap in r²SCAN is usually too narrow, but the 4f levels that are left out, above all Pr's and Tb's, can really lie inside a wide gap, and make the real one narrower still."], "caution": "Some of these results are doubtful; see the notes after them.", "values": {"electron_mass_mₑ": 1.6, "electron_masses_by_direction_mₑ": {"in the ab plane": 1.2, "along c": 6.3}, "electron_density_of_states_mass_mₑ": 2.8, "effective_density_of_conduction_states_at_300_K_per_cm3": 1.2e+20, "conduction_bottom_at": "Γ", "distance_to_the_next_conduction_band_eV": 0.0, "hole_mass_mₑ": 3.9, "hole_masses_by_direction_mₑ": {"in the ab plane": 3.6, "along c": 4.8}, "hole_density_of_states_mass_mₑ": 11, "effective_density_of_valence_states_at_300_K_per_cm3": 8.6e+20, "valence_top_at": "M", "distance_to_the_next_valence_band_eV": 0.0}, "structure": {"cell": {"a": 5.971, "c": 7.705}, "sites": [["Rb", "1a", 0, 0, 0], ["Dy", "1b", 0, 0, 0.5], ["Mo", "2d", "1/3", "2/3", 0.2455], ["O", "2d", "1/3", "2/3", 0.0222], ["O", "6i", 0.1703, 0.8297, 0.3201]], "relaxed_in": "r²SCAN", "starting_structure": "a calculated one from the Open Quantum Materials Database"}, "ground_state": {"method": "r²SCAN", "program": "our DFT code", "energy_above_hull_meV_per_atom": 33, "magnetic_order_without_4f_moments": "none"}, "notes_on_the_results": {"notes": ["Two bands meet at the conduction bottom, to within 5 meV.", "The remaining notes are on the crystal's structure and ground state.", "The crystal lies 33 meV per atom above another structure of this formula, one from the Materials Project in space group Pbcn."], "on_the_method": {"known_error": "We have no test on bands as narrow as its holes', whose masses depend strongly on the functional, and whose real carriers often hop as small polarons."}}, "run_times": {"this_property": ["Our DFT code, r²SCAN single point with band energies, 2 runs (12 atoms, 36 k-points): 8 s (bands at 1 k-point) and 13 s (bands at 38 k-points) on 4 vCPUs (Intel Xeon).", "Our DFT code, r²SCAN single point with band energies, 4 runs (12 atoms, 36 k-points): from 9 s to 15 s (both of those: bands at 320 k-points) on 16 vCPUs, summing to 48 s.", "BoltzTraP2, band interpolation and Boltzmann transport (12 atoms, 9 bands, 488 irreducible k-points): 7 s on 4 vCPUs (Intel Xeon).", "Together these used 15 vCPU-minutes."]}}